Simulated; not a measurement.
{"fragment": "Rh(cyclo[C(CHCH3)CHCHCHCH])(CO)2", "formula": "RhC9H8O2", "face": "Rh(111)", "about": "Part of a network of reactions for the thermal atomic layer deposition of Rh on itself. The slab was cut from the crystal at rev-vdW-DF2's lattice (a = 3.811 Å), and is 6.6 Å thick, with its lowest 50% of atoms held. In rev-vdW-DF2's tests of this slab with Cl, CO and an adatom, a finer k-mesh than the energies' moved an energy of adsorption by up to 0.01 eV (0.6%), a wider cell (where the site was the same) by 0.04 eV (2.1%), and more held layers by 0.06 eV (3.0%), where the percentages are of those energies' mean size. The clean slab has no moment in rev-vdW-DF2, but r²SCAN+rVV10 has a magnetic state that is 3 meV an atom lower, which isn't used.", "method": "Plane-wave PAW DFT. rev-vdW-DF2 made the structures and vibrations, from starts that learned potentials proposed, and r²SCAN+rVV10, optB88-vdW and RPBE are single points on those structures. optB88-vdW is close kin to rev-vdW-DF2, so their agreement shows little, and RPBE has no dispersion, so it binds large fragments too weakly. A star marks what is adsorbed. Each fragment is alone in its cell on a clean face, where a film that grows is crowded and rough. Energies are electronic, with no zero-point energy unless they say so. The slab is Rh100, with its lowest 50 atoms held, in a cell of 1.57 nm² by 25 Å, with a dipole correction. Its k-mesh is 2×2 shifted for structures and 3×3 for energies, which are extrapolated from a Gaussian smearing of 0.2 eV. Each energy had a search for lower electronic states. rev-vdW-DF2's also tested for a magnet, and the other methods have spin only where it found one. Free molecules and solids were relaxed in rev-vdW-DF2 too, in cells and meshes of their own, and each method has one cutoff for them and the slab. Atoms count as bonded within 1.22 times the sum of their covalent radii plus 0.1 Å, and hollows of different stacking aren't told apart. Wavenumbers are with the slab held still, so by the reduced mass the stretch of a bond to one of its atoms is too low, by up to about half where that atom is much the lighter.", "search": "The learned potential PET-MAD relaxed 112 starts, which were made by docking it at random sites. It then tried 96 changes to the lowest. Another learned potential relaxed 144 more starts. DFT relaxed 4 of the proposed structures.", "known_errors": ["Against 9 binding energies of H, O and small molecules on Ru, Rh and Ir, derived from measurements, the mean absolute error was 0.33 eV (29% of the mean size) in rev-vdW-DF2, 0.49 (43%) in r²SCAN+rVV10, 0.33 (29%) in optB88-vdW and 0.29 (25%) in RPBE. In rev-vdW-DF2, all of them were too strong. RPBE's error is mostly that of NH₃ and two alkanes, which it binds too weakly or not at all. In rev-vdW-DF2, 7 differences between them of over 0.2 eV (0.61 on average) were 25% off, and 100% had the right sign. So rev-vdW-DF2 missed our pass mark (0.2 eV and 25%, with differences under 50% off and 85% right in sign). Trends between faces are barely tested. No measured case had a halogen, a precursor or a large ligand, or was on Mo or a compound.", "In all 26 whole reactions that were checked against tabulated enthalpies (of metal halides, carbonyls and RuO₄), all four methods put the way from the gaseous precursor to the film too far uphill, by a mean 1.6 to 1.9 eV a molecule (47% to 57% of the mean size). Their spread doesn't show this error, and how it's shared among the steps is unknown.", "A random 75 early fragments were searched again, about three times as hard and from another seed. In rev-vdW-DF2 that found a state over 0.1 eV lower (3% of a mean formation energy) in 6 of them, by at most 0.8 eV. The larger ones among them had had about 50 to 65 starts on PET-MAD, where later ones have 112."], "first_starts_that_became_something_else_on_PET-MAD": {"Rh(cyclo[C(CHCH3)CHCHCHCH])(CO)* + CO*": 41, "Rh(cyclo[C(CHCH3)CHCHCHCH])* + 2 CO*": 3, "Rh(cyclo[C(CHCH3)CCHCHCH])(CO)2* + H*": 2}, "formation_energy_eV": {"reaction": "Rh(solid) + 9 CH4(g) + 2 H2O(g) → Rh(cyclo[C(CHCH3)CHCHCHCH])(CO)2* + 16 H2(g)", "rev-vdW-DF2": 7.57, "r²SCAN+rVV10": 8.35, "optB88-vdW": 7.53, "RPBE": 11.17, "range": "3.64 eV, 42% of their mean size (0.82 eV without RPBE)", "signs": "agree"}, "in_rev-vdW-DF2": {"bonded": "Rh to 3 Rh; C to 1 Rh (×6); C to 3 Rh", "bonds_to_the_slab_Å": {"Rh1–Rh(s)": [2.49, 2.66, 2.96], "C8–Rh(s)": [2.2], "C9–Rh(s)": [2.21], "C11–Rh(s)": [2.15], "C13–Rh(s)": [2.25], "C15–Rh(s)": [2.13], "C17–Rh(s)": [1.98], "C19–Rh(s)": [2.03, 2.04, 2.08]}, "own_bonds_Å": {"Rh1–C6": 2.07, "C2–C6": 1.52, "C6–C8": 1.48, "C8–C9": 1.49, "C9–C11": 1.44, "C11–C13": 1.48, "C8–C15": 1.49, "C13–C15": 1.44, "Rh1–C17": 1.94, "C17–O18": 1.19, "Rh1–O20": 2.32, "C19–O20": 1.23}, "bader_charge_e": -0.52, "bader_charges_e": {"Rh1": 0.38, "C2": 0.02, "C6": -0.05, "C8": -0.06, "C9": -0.09, "C11": -0.08, "C13": -0.1, "C15": -0.09, "C17": 0.8, "O18": -1.1, "C19": 0.59, "O20": -1.09}, "work_function_eV": {"clean": 5.42, "with_it": 4.79}, "d_band_centre_of_the_bonded_atoms_when_clean_eV": -1.77, "largest_move_of_a_slab_atom_Å": 0.23, "wavenumbers_cm-1": "43 60 69 103 116 147 165 180 201 213 218 236 281 292 321 372 379 384 401 415 434 443 474 510 578 617 645 744 776 793 813 875 889 893 941 965 983 1016 1034 1048 1139 1180 1234 1283 1308 1334 1350 1355 1427 1433 1492 1762 2900 2926 2986 3021 3068 3072 3086 3098", "poses_and_their_eV_above_it_on_the_structures_mesh": [["Rh to 3 Rh; C to 1 Rh (×6)", -0.01], ["Rh to 3 Rh; C to 1 Rh (×6); C to 3 Rh", 0.0], ["Rh to 3 Rh; C to 1 Rh (×5); C to 3 Rh", 0.18]], "structure_Å": "Rh1 0.00 0.00 2.19; C2 -0.87 1.99 4.04; H3 -0.06 1.55 4.65; H4 -0.43 2.80 3.45; H5 -1.59 2.43 4.75; C6 -1.56 0.94 3.19; H7 -1.90 0.07 3.78; C8 -2.63 1.40 2.28; C9 -3.91 0.67 2.19; H10 -4.01 -0.34 2.59; C11 -5.00 1.62 2.15; H12 -6.00 1.43 2.54; C13 -4.41 2.97 2.13; H14 -4.95 3.85 2.47; C15 -2.98 2.85 2.19; H16 -2.34 3.62 2.61; C17 -0.91 -1.71 2.09; O18 -1.33 -2.44 2.93; C19 1.99 1.68 1.36; O20 1.74 1.50 2.55; Rh(s) -0.72 -1.51 0.13; Rh(s) -2.01 0.92 0.22; Rh(s) 0.66 0.90 -0.03; Rh(s) -4.75 0.86 0.16; Rh(s) -3.40 3.26 0.14; Rh(s) 3.38 0.89 0.09; Rh(s) 2.01 3.27 0.10"}, "doubts": ["Some of these results are doubtful; see the notes after them."], "notes_on_the_results": {"doubts": ["It has a ligand that touches its Rh only by another atom than the usual C, which is 2.74 Å away.", "It has a ring that lies on the slab, and holds its Rh by only one carbon, so it's well on the way to splitting.", "In DFT 1 of its 4 starts didn't stay whole, and the lowest of those became Rh(cyclo[C(CHCH3)CHCHCHCH])(CO)* + CO*, so this minimum may be a high and short-lived one, whose energy is no guide to how strongly the face binds it."]}, "run_times": ["a search for a fragment's poses with the learned potential PET-MAD (120 atoms): 1,451 s on 16 vCPUs (AMD EPYC).", "relaxations with a learned potential, and not DFT (120 atoms): 46 s on one shared H100.", "rev-vdW-DF2 relaxation of a slab, 5 runs (100 to 120 atoms): 59 to 779 s each on 16 vCPUs (AMD EPYC).", "rev-vdW-DF2 single point on a slab, with a search for lower electronic states, 4 runs (100 to 120 atoms): 37 to 1,523 s each on 16 vCPUs (AMD EPYC).", "r²SCAN+rVV10 single point on a slab, with a search for lower electronic states, 2 runs (100 to 120 atoms): 352 to 1,780 s each on 16 vCPUs (AMD EPYC, Intel Xeon).", "optB88-vdW single point on a slab, with a search for lower electronic states, 2 runs (100 to 120 atoms): 75 to 345 s each on 16 vCPUs (AMD EPYC, Intel Xeon).", "RPBE single point on a slab, with a search for lower electronic states, 2 runs (100 to 120 atoms): 57 to 360 s each on 16 vCPUs (AMD EPYC, Intel Xeon).", "rev-vdW-DF2 force constants of an adsorbate by finite differences in the DFT code, 4 runs (120 atoms): 888 to 1,250 s each on 16 vCPUs (AMD EPYC)."]}